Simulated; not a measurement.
{"formula": "NiGaS2", "space_group": "P-4m2", "property": "band gap", "method": {"name": "HSE06, without phonons or spin–orbit coupling", "program": "dft", "known_error": "In our tests on 44 magnetic insulators of 3d metals, HSE06 missed the measured gap, mostly an edge of absorption, by 0.7 eV on average, and was usually too wide."}, "notes": ["HSE06 can open a false gap in a magnetic chalcogenide, pnictide or intermetallic compound of V, Cr, Fe, Co or Ni that is really a metal, or make a real gap far too wide: in one of our tests three times the measured one.", "The remaining notes are on the crystal's structure and ground state.", "Without a U, r²SCAN can turn an insulating sulfide or selenide with moments into a metal, as r²SCAN did GaV₄S₈ in our tests, though most such metals had no gap in HSE06 either.", "r²SCAN can give a metal moments that are too large, or that the real one lacks, and can choose the wrong order."], "caution": "Some of these results are doubtful; see the notes after them.", "values": {"band_gap_eV": 1.11, "gap_type": null, "least_direct_gap_eV": null}, "structure": {"cell": {"a": 3.644, "c": 5.398}, "sites": [["Ni", "1a", 0, 0, 0], ["Ga", "1c", 0.5, 0.5, 0.5], ["S", "2g", 0, 0.5, 0.239]], "relaxed_in": "r²SCAN", "starting_structure": "a calculated one from the Alexandria database"}, "ground_state": {"method": "r²SCAN", "program": "dft", "energy_above_hull_meV_per_atom": 47, "band_gap_eV": 0.0, "magnetic_order": "ferromagnetic", "kind_of_order_is_decided_in_this_method": false}, "notes_on_the_results": {"notes": ["Whether the gap is direct is left open, since the calculated cell, of 8 atoms, is nearly 2 copies of a smaller one, whose bands it folds together.", "HSE06's state is the lower of two that were found with the d or f orbitals filled differently, by 5 meV per atom.", "The structure was relaxed as a metal's, since r²SCAN leaves it no gap.", "The remaining notes are on the crystal's structure and ground state.", "The magnetic order is undecided, since an order that lay near or below parallel spins in rougher runs has no final run on this structure.", "A distortion to a lower symmetry shifts atoms by up to 0.09 Å, which is averaged out in the structure that is given."]}, "run_times": {"this_property": ["HSE06 single point with band energies, 2 runs (8 atoms, 108 k-points, bands at 11 k-points, spin-polarised): 80 to 86 s each on 16 vCPUs (AMD EPYC).", "PBEsol+U single point, 2 runs (8 atoms, 16 k-points, spin-polarised): 8 to 10 s each on 4 vCPUs (AMD EPYC).", "PBEsol+U search for the lowest filling of the orbitals (8 atoms, 16 k-points, spin-polarised, light settings): 2.1 min on 4 vCPUs (AMD EPYC).", "Together these used 54 vCPU-minutes."]}}